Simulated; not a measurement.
{"formula": "InN", "space_group": "P6_3mc", "property": "a dopant's or impurity's charge states, levels and formation energy", "of": {"defect": "interstitial Si"}, "series": ["Guests between the atoms in InN (P6_3mc)", "Si between the atoms in different crystals"], "results": {"r²SCAN": {"method": {"name": "r²SCAN supercell at one k-point, searched from several starting structures in PBEsol, corrected for its size, and set against HSE06's band edges, with the energies of the states that are stable or nearly so from a larger supercell of 140 atoms at four k-points", "program": "VASP 6.6.1 for the supercells and the alignment of the band edges, and our DFT code for the host's permittivities, gap in HSE06 and competing phases, with our own scripts for the search, the relaxations and the size correction", "known_error": "As it's run here, against 10 measured levels of interstitials (all in Si or Ge), this method was 0.08 eV off on average, or 7% of the gap (18% at worst), where guessing mid-gap is 27% off. Any that it didn't find in the gap (2) count as at its edge. That passed our mark. For impurities of all sorts it missed our pass mark in Ge, since it lacked over a fifth of the levels and it often mistook the change from one guest to another: 29 levels were 24% of the gap off on average, and mostly too high. The tests of the method as it's run here weren't blind: the calculation, and our rules for which values count, were refined after results on those cases had been seen, though nothing was fitted to them. Formation energies were checked only for 8 interstitial 3d metals in Si, and were 0.43 eV (16%) from measured ones on average, and mostly too low.", "formation_energies": "They are VASP's, all lowered by 0.14 eV, which is our DFT code's difference from it on single points at a charge of +4, each with its own elements. That is because VASP's PAW files here are lighter."}, "values": {"host_band_gap_in_HSE06_eV": 0.68, "stable_charges": [4, 3, 2, 1, 0], "further_charges_may_be_stable": true, "transition_levels": [{"charges": "+4/+3", "rests_on": "a hydrogen-like model with r²SCAN's band mass", "above_valence_band_eV": 0.59, "below_conduction_band_eV": 0.09, "kind": "shallow donor"}, {"charges": "+3/+2", "rests_on": "a hydrogen-like model with r²SCAN's band mass", "above_valence_band_eV": 0.63, "below_conduction_band_eV": 0.05, "kind": "shallow donor"}, {"charges": "+2/+1", "rests_on": "a hydrogen-like model with r²SCAN's band mass", "above_valence_band_eV": 0.66, "below_conduction_band_eV": 0.02, "kind": "shallow donor"}, {"charges": "+1/0", "rests_on": "a hydrogen-like model with r²SCAN's band mass", "above_valence_band_eV": 0.67, "below_conduction_band_eV": 0.01, "kind": "shallow donor"}], "formation_energy_with_fermi_level_at_valence_band_top_eV": {"+4": 0.24, "+3": 0.83, "+2": 1.47, "+1": 2.12, "0": 2.79}, "formation_energy_with_fermi_level_in_mid_gap_eV": 1.6, "growth_for_these_energies": {"chemical_potentials_from_elements_at_0_K_eV": {"Si": -2.71}, "in_equilibrium_with": ["elemental In", "solid Si₃N₄ from the Materials Project"]}}, "bader_charges": {"method": "Bader's partition of r²SCAN's density in our DFT code, on VASP's structures and spins, in units of e. They are usually much smaller than formal charges.", "by_the_cell's_charge": {"+4": {"guest": 3.1, "nearest_neighbours": [{"element": "N", "count": 4, "mean_charge": -1.85, "in_the_perfect_crystal": -1.55}]}}}, "second_code": {"method": "Our DFT code repeated the stable states in r²SCAN as single points on VASP's structures and spins, with its own PAW files and its own energies of the elements. It then searched each for a lower electronic state, with the spin free and the atoms held. The structures, the band edges, any change in a larger supercell and any hydrogen-like estimate are taken from the first calculation, so those aren't checked.", "formation_energy_from_the_elements_in_mid_gap": {"VASP_eV": -0.98, "dft_eV": -1.12, "difference_as_percent": -14.3}, "search_by_charge": {"+4": "It found no state more than 0.05 eV lower."}}}, "HSE06": {"method": {"name": "HSE06 supercell at one k-point, with the atoms relaxed from where r²SCAN left them after a search in PBEsol, and corrected for its size, with r²SCAN's changes of energy in a larger supercell of 140 atoms at four k-points", "program": "Our DFT code, after the semilocal runs in VASP 6.6.1, with our own scripts for the search, the relaxations and the size correction", "known_error": "As it's run here, against 9 measured levels of interstitials (all in Si or Ge), this method was 0.13 eV off on average, or 12% of the gap (28% at worst), where guessing mid-gap is 26% off. Any that it didn't find in the gap (2) count as at its edge. That missed our pass mark, since it lacked over a fifth of the levels. It gave no value for 1 more. For impurities of all sorts it missed our pass mark in Ge, since it lacked over a fifth of the levels and it often mistook the change from one guest to another: 30 levels were 24% of the gap off on average, and mostly too high. The tests of the method as it's run here weren't blind: the calculation, and our rules for which values count, were refined after results on those cases had been seen, though nothing was fitted to them."}, "values": {"host_band_gap_eV": 0.68, "stable_charges": [4, 3, 2, 1, 0], "further_charges_may_be_stable": true, "transition_levels": [{"charges": "+4/+3", "rests_on": "a hydrogen-like model with r²SCAN's band mass", "above_valence_band_eV": 0.59, "below_conduction_band_eV": 0.09, "kind": "shallow donor"}, {"charges": "+3/+2", "rests_on": "a hydrogen-like model with r²SCAN's band mass", "above_valence_band_eV": 0.63, "below_conduction_band_eV": 0.05, "kind": "shallow donor"}, {"charges": "+2/+1", "rests_on": "a hydrogen-like model with r²SCAN's band mass", "above_valence_band_eV": 0.66, "below_conduction_band_eV": 0.02, "kind": "shallow donor"}, {"charges": "+1/0", "rests_on": "a hydrogen-like model with r²SCAN's band mass", "above_valence_band_eV": 0.68, "below_conduction_band_eV": 0.0, "kind": "shallow donor"}]}}, "DD-RSH-CAM": {"method": {"name": "DD-RSH-CAM supercell at one k-point, with the atoms relaxed from where r²SCAN left them after a search in PBEsol, and corrected for its size, with r²SCAN's changes of energy in a larger supercell of 140 atoms at four k-points", "program": "Our DFT code, after the semilocal runs in VASP 6.6.1, with our own scripts for the search, the relaxations and the size correction", "known_error": "As it's run here, against 9 measured levels of interstitials (all in Si or Ge), this method was 0.23 eV off on average, or 20% of the gap (54% at worst), and mostly too high, where guessing mid-gap is 26% off. Any that it didn't find in the gap (2) count as at its edge. That missed our pass mark, since it lacked over a fifth of the levels. It gave no value for 1 more. For impurities of all sorts it missed our pass mark in Ge, since it lacked over a fifth of the levels and it often mistook the change from one guest to another: 30 levels were 23% of the gap off on average, and mostly too high. The tests of the method as it's run here weren't blind: the calculation, and our rules for which values count, were refined after results on those cases had been seen, though nothing was fitted to them."}, "values": {"host_band_gap_eV": 0.68, "stable_charges": [4, 3, 2, 1, 0], "further_charges_may_be_stable": true, "transition_levels": [{"charges": "+4/+3", "rests_on": "a hydrogen-like model with r²SCAN's band mass", "above_valence_band_eV": 0.6, "below_conduction_band_eV": 0.09, "kind": "shallow donor"}, {"charges": "+3/+2", "rests_on": "a hydrogen-like model with r²SCAN's band mass", "above_valence_band_eV": 0.63, "below_conduction_band_eV": 0.05, "kind": "shallow donor"}, {"charges": "+2/+1", "rests_on": "a hydrogen-like model with r²SCAN's band mass", "above_valence_band_eV": 0.66, "below_conduction_band_eV": 0.02, "kind": "shallow donor"}, {"charges": "+1/0", "rests_on": "a hydrogen-like model with r²SCAN's band mass", "above_valence_band_eV": 0.68, "below_conduction_band_eV": 0.0, "kind": "shallow donor"}]}}}, "agreement": "The functionals r²SCAN, HSE06 and DD-RSH-CAM agree that this defect can turn positive (a donor level), and that it is stable at a charge of +4, +3, +2, +1 and 0. A level counts here however deep it is, and needn't dope the crystal. Further charges may be stable in each. Of the levels that can be compared, (+4/+3) differs most: r²SCAN, HSE06 and DD-RSH-CAM make it shallow by the same hydrogen-like model, and differ by 1% of the gap. These results aren't independent: the hybrids start from r²SCAN's structures and spins, or from each other's, and try no other charge, and r²SCAN takes HSE06's band edges.", "formation_energy_from_the_elements_in_mid_gap": {"about": "The guest comes from its element at 0 K, and any atom that it replaces returns to its own, so no compound limits their chemical potentials. The Fermi level is in the middle of HSE06's gap, and each method has its own lowest charge there. The elements have r²SCAN's structures and magnetic orders in each method, but for weak moments and moves worth under 0.05 eV, and any change that r²SCAN found in a larger supercell is added in each. Unless it's noted otherwise, the r²SCAN and rev-vdW-DF2 values are VASP's, shifted by our DFT code's difference from it on single points in r²SCAN. The HSE06 value comes from the same code and supercells as its levels, with no dispersion forces. The rev-vdW-DF2 value comes from single points in VASP on r²SCAN's structures and spins, at each charge within 0.5 eV of the lowest in r²SCAN. HSE06's and rev-vdW-DF2's formation energies haven't been checked against measurements.", "r²SCAN": {"program": "VASP, shifted towards our DFT code", "charge": 4, "energy_eV": -1.12}, "HSE06": {"program": "our DFT code", "charge": 4, "energy_eV": -0.99, "by_charge_with_fermi_level_at_valence_band_top_eV": {"+4": -2.35}}, "rev-vdW-DF2": {"program": "VASP, shifted towards our DFT code", "charge": 4, "energy_eV": -0.86}, "agreement": {"on_the_sign": "they agree", "spread_eV": 0.26, "spread_as_percent_of_the_mean_size": 26}}, "explaining_quantities": {"about": "These are for the first supercell, and the charges that came out stable, except those whose energy is only an estimate. Each functional relaxes from the last one's structure, and stops once it's predicted to gain under 8 meV more (16 in r²SCAN, after its first step), so distances may be a few hundredths of an Å off its own minimum, or still the last one's. One k-point can split bonds that should be equal, by as much as 6% for a soft centre in a narrow gap, and so a splitting of that size doesn't show a real distortion. A guest's move off its site may be false too. Orbitals are Kohn–Sham ones at the supercell's one k-point, which misses the band edges, and count from that functional's own valence-band top with no correction for the cell's charge, so they aren't transition levels. The nearest atoms needn't all be bonded.", "host_band_edges_on_r²SCAN's_structure_with_the_mean_potentials_aligned": {"r²SCAN": {"valence_band_top_eV": 0.0, "conduction_band_bottom_eV": 0.08}, "HSE06": {"valence_band_top_eV": -0.49, "conduction_band_bottom_eV": 0.19}}, "host_static_permittivity_in_HSE06_principal_values": [12.0, 12.0, 13.5], "r²SCAN": {"moments_and_shares": "within VASP's atomic spheres", "by_charge": {"+4": {"nearest_atoms_Å": {"N": [1.76, 1.79, 1.82, 1.81]}, "largest_move_of_a_host_atom_Å": 1.77, "the_cell's_moment_μB": 0, "highest_filled_orbital": {"eV": -0.26, "percent_on_the_guest": 0}, "lowest_empty_orbital": {"eV": 1.13, "percent_on_the_guest": 0}}}}, "HSE06": {"moments_and_shares": "Hirshfeld's and Voronoi's, in our DFT code", "by_charge": {"+4": {"nearest_atoms_Å": {"N": [1.76, 1.78, 1.82, 1.82]}, "largest_move_of_a_host_atom_Å": 1.76, "the_cell's_moment_μB": 0, "highest_filled_orbital": {"eV": -0.32, "percent_on_the_guest": 0}, "lowest_empty_orbital": {"eV": 1.75, "percent_on_the_guest": 1}}}}, "DD-RSH-CAM": {"moments_and_shares": "Hirshfeld's and Voronoi's, in our DFT code", "by_charge": {"+4": {"nearest_atoms_Å": {"N": [1.76, 1.77, 1.81, 1.81]}, "largest_move_of_a_host_atom_Å": 1.76, "the_cell's_moment_μB": 0, "highest_filled_orbital": {"eV": -0.33, "percent_on_the_guest": 0}, "lowest_empty_orbital": {"eV": 1.92, "percent_on_the_guest": 1}}}}}, "structure": {"host": {"relaxed_in": "r²SCAN", "relaxed_by": "our DFT code", "cell": {"a": 3.547, "c": 5.722}, "sites": [["In", "2b", "1/3", "2/3", 0], ["N", "2b", "1/3", "2/3", 0.3794]], "starting_structure": "a measured one from the Crystallography Open Database"}, "defect_in_r²SCAN": {"supercell_vectors_Å": [[10.642, 0.0, 0.0], [5.321, 9.217, 0.0], [0.0, 0.0, 11.444]], "the_16_nearest_atoms_from_the_guest_by_charge_Å": {"+4": [["N", -1.49, -0.86, 0.37], ["N", 0.06, 0.03, -1.78], ["N", 1.55, -0.76, 0.54], ["N", 0.11, 1.72, 0.55], ["In", 1.23, 0.7, 2.3], ["In", -1.83, -1.06, -1.89], ["In", 0.08, 2.18, -1.91], ["In", 1.93, -1.02, -1.91], ["In", -1.63, -2.95, 1.13], ["In", -3.37, 0.06, 1.13], ["In", 1.81, -2.97, 1.16], ["In", -1.67, 3.05, 1.17], ["In", 3.76, 0.05, 1.0], ["In", 1.92, 3.23, 1.0], ["N", 0.13, 0.07, 3.99], ["N", -3.46, 2.09, 0.47]]}}}, "notes": {"on all the methods": ["Charges from +4 to 0 were calculated, in a supercell of 72 atoms whose images lie 10.6 Å apart. There, at one mean-value k-point, away from Γ, VASP relaxed 45 defect structures with PBEsol, and then, with r²SCAN, the best at each charge that the defect held. A relaxation stops, often at its first step in the second functional, once it is predicted to gain under 4 meV more in the first or 8 meV in the second (16 after its first step), and that gain is counted. One that runs out of steps may have up to 50 meV left. The size correction (after Kumagai and Oba) uses a static permittivity of 12.0 to 13.5 by axis, from our DFT code's perturbation theory with HSE06. That permittivity may not be converged. Of the structures in PBEsol, 12 began from random places, at a charge of +4. Where PBEsol left other forms near the best there, the lowest few were relaxed in r²SCAN too. Last, two in PBEsol began from the best structure of a nearby charge. That stage found no clearly lower state that is counted.", "No run was made at a negative charge, since the search stops where PBEsol shows no level of the defect's own for more electrons, so such a state isn't ruled out.", "Only its likeliest places and some random ones were calculated, so a lower one may have been missed.", "A guest that takes a host atom's site, and leaves that atom between the others, can count as this defect too, but the search often misses such forms. The values aren't compared with those of the two as separate defects, which may cost less.", "With so narrow a gap in r²SCAN the bands are far from parabolic, so the band mass is rough, and so is a shallow level's depth.", "Only the nearest neighbours are listed, so longer bonds may be left out.", "Every value leaves out spin–orbit coupling.", "The host was relaxed with its symmetry kept. On a coarser k-mesh that both codes took, VASP's gap with the supercell's PAW files differs from our DFT code's in HSE06 by −0.010 eV (−1.4%), and in DD-RSH-CAM by +0.002 eV (+0.3%).", "DD-RSH-CAM's share of exact exchange comes from the electronic permittivity in HSE06, since r²SCAN nearly closes the gap, and wasn't made self-consistent. Fitted to the screening in the random-phase approximation on r²SCAN's bands, its inverse range is 1.35 Å⁻¹.", "The search can still miss a lower structure. In 91 settled defects of a random sample, twelve further random starting structures at each charge that they held lowered the least energy at some Fermi level by over 0.1 eV in 11, in r²SCAN's first supercell. The median of those falls was 0.4 eV (17% of the gap), and the largest 1.9 eV. Counting unstable charges too, 27 of 424 states fell by over 0.1 eV. This record's values include no such further random structures.", "To scale any error here, 0.1 eV is 15% of this crystal's gap in HSE06. The tests and other runs of ours that the methods' notes cite mostly used earlier builds of the programs."], "on r²SCAN": ["Aligned by the mean electrostatic potential, HSE06's valence-band top lies 0.49 eV below r²SCAN's, and its conduction-band bottom 0.11 eV above r²SCAN's, whose gap is 0.08 eV with the supercell's settings. Unless it is said below, a deep level stays put while those edges move, so its depth changes by that edge's shift.", "With r²SCAN, VASP also relaxed the states that are stable or nearly so in a larger supercell, of 140 atoms whose images lie 13.6 Å apart, and corrected them likewise. That changed their energies by +0.14 eV at +4. In that cell they and the perfect crystal were last relaxed with four k-points in place of one, which by itself changed their energies by up to 0.01 eV. The results include those changes, while the structures are the first cell's. Any other charge takes the change of the nearest one that was repeated. Counting from the valence-band top, the first cell alone gave (+4/+3) shallow, about 0.086 eV from the conduction-band bottom by a hydrogen-like model; (+3/+2) shallow, about 0.048 eV from the conduction-band bottom by a hydrogen-like model; (+2/+1) shallow, about 0.021 eV from the conduction-band bottom by a hydrogen-like model; (+1/0) shallow, under 0.01 eV from the conduction-band bottom by a hydrogen-like model. A still larger cell might move the formation energy by up to as much again, either way.", "The level (+4/+3) is shallow: no deeper state of its electron was found by a search that began in PBEsol, and a hydrogen-like model with a calculated band mass of 0.062 free-electron masses binds it by roughly 0.086 eV. The level (+3/+2) is shallow: no deeper state of its electron was found by a search that began in PBEsol, and a hydrogen-like model with a calculated band mass of 0.062 free-electron masses binds it by roughly 0.048 eV. The level (+2/+1) is shallow: no deeper state of its electron was found by a search that began in PBEsol, and a hydrogen-like model with a calculated band mass of 0.062 free-electron masses binds it by roughly 0.021 eV. The level (+1/0) is shallow: no deeper state of its electron was found by a search that began in PBEsol, and a hydrogen-like model with a calculated band mass of 0.062 free-electron masses binds it by under 0.01 eV.", "At a charge of +4, it has 4 N at 1.76 to 1.82 Å, and one In atom has moved 1.8 Å away from it.", "By these energies the crystal can't form from N₂ at 1000 K and 1 bar (−1.03 eV for N), so the growth that needs the least of that gas is taken, whether or not it is the best. From its element at 0 K, whatever else that would form, it costs 2.71 eV less.", "These further numbers aren't settled. A state at a charge of +1 isn't counted, since some of the charge is in a band. If it is counted, then by r²SCAN's own states, at +4, +3, +2, +1 and 0, (+2/+1) lies 0.94 eV inside the conduction band. A carrier in a wide orbital is counted from its band edge there, and moves with it from r²SCAN to HSE06. The energy of so spread an electron depends on the cell. At its one k-point, the perfect crystal's lowest empty level lies 1.29 eV above the conduction-band bottom.", "The size correction reaches 2.7 eV in the first supercell, so the energy at a charge of +4 is less sure.", "The chemical potentials rest on energies at 0 K in r²SCAN, by our DFT code, of the elements, the host and any competing phases, each relaxed within its symmetry and searched for lower magnetic states in small cells. Those phases were picked from lists of known and predicted crystals by earlier calculations and learned potentials' estimates, so one may have been missed. Unmeasured cells that seem to be only the host with a little of the guest weren't counted."], "on HSE06": ["Our DFT code then relaxed the perfect cell and five of the defect's structures in HSE06, on the same lattice. The perfect cell's atoms hardly moved. The valence-band top and the gap of 0.68 eV are HSE06's by our DFT code for the crystal's own cell, whose atoms were relaxed likewise, but on a k-mesh and with its symmetry kept. That hardly changed the gap.", "At each structure's end our DFT code searched for a lower electronic state, with the net spin free. The atoms were held in that search, so it can miss a state that is lower only once they have moved. For the states that count it found none more than 0.03 eV lower.", "With r²SCAN, VASP also relaxed the states that are stable or nearly so in a larger supercell, of 140 atoms whose images lie 13.6 Å apart, and corrected them likewise. That changed their energies by +0.14 eV at +4. In that cell they and the perfect crystal were last relaxed with four k-points in place of one, which by itself changed their energies by up to 0.01 eV. HSE06 wasn't run in that cell, and its energies at those charges are given the same changes. Any other charge takes the change of the nearest one that was repeated.", "As the Fermi level rises through the gap, the defect's charge goes from +4 to +3, then +2, then +1, then 0. (+4/+3) is shallow: no deeper state of its electron was found, and a hydrogen-like model with a calculated band mass of 0.062 free-electron masses binds it by roughly 0.086 eV. (+3/+2) is shallow: no deeper state of its electron was found, and a hydrogen-like model with a calculated band mass of 0.062 free-electron masses binds it by roughly 0.048 eV. (+2/+1) is shallow: no deeper state of its electron was found, and a hydrogen-like model with a calculated band mass of 0.062 free-electron masses binds it by roughly 0.021 eV. (+1/0) is shallow: no deeper state of its electron was found, and a hydrogen-like model with a calculated band mass of 0.062 free-electron masses binds it by under 0.01 eV. No negative state was found to be stable in the gap.", "Counting from the valence-band top, the study from r²SCAN's energies, in the same gap, has (+4/+3) shallow, about 0.086 eV from the conduction-band bottom by a hydrogen-like model; (+3/+2) shallow, about 0.048 eV from the conduction-band bottom by a hydrogen-like model; (+2/+1) shallow, about 0.021 eV from the conduction-band bottom by a hydrogen-like model; (+1/0) shallow, under 0.01 eV from the conduction-band bottom by a hydrogen-like model.", "At a charge of +4, it has 4 N at 1.76 to 1.82 Å, and one In atom has moved 1.8 Å away from it.", "In HSE06 some of the charge is in a band at a charge of +3, so that state is left out.", "The defect's own relaxation in HSE06 gained 0.06 eV at +4, 0.02 eV at +2 and 0.03 eV at 0.", "These further numbers aren't settled. A state at a charge of +3 isn't counted, since some of the charge is in a band. If it is counted, then by HSE06's own states, at +4, +3, +2 and 0, (+4/+3) lies 0.27 eV inside the conduction band. The energy of so spread an electron depends on the cell. At its one k-point, the perfect crystal's lowest empty level lies 1.30 eV above the conduction-band bottom, and the electron gains up to 0.12 eV by exchange with itself.", "A shallow level's depth isn't the hybrid's own, since the model takes the mass and permittivity that the study in r²SCAN used."], "on DD-RSH-CAM": ["Our DFT code then relaxed the perfect cell and five of the defect's structures in DD-RSH-CAM, on the same lattice. The perfect cell's atoms hardly moved. The valence-band top and the gap of 0.68 eV are DD-RSH-CAM's by our DFT code for the crystal's own cell, whose atoms were relaxed likewise, but on a k-mesh and with its symmetry kept. That hardly changed the gap. DD-RSH-CAM's share of exact exchange falls from 100% at short range to 14% at long range, which is the inverse of the crystal's electronic permittivity, and is half way between at 0.4 Å.", "At each structure's end our DFT code searched for a lower electronic state, with the net spin free. The atoms were held in that search, so it can miss a state that is lower only once they have moved. For the states that count it found none more than 0.03 eV lower.", "With r²SCAN, VASP also relaxed the states that are stable or nearly so in a larger supercell, of 140 atoms whose images lie 13.6 Å apart, and corrected them likewise. That changed their energies by +0.14 eV at +4. In that cell they and the perfect crystal were last relaxed with four k-points in place of one, which by itself changed their energies by up to 0.01 eV. DD-RSH-CAM wasn't run in that cell, and its energies at those charges are given the same changes. Any other charge takes the change of the nearest one that was repeated.", "As the Fermi level rises through the gap, the defect's charge goes from +4 to +3, then +2, then +1, then 0. (+4/+3) is shallow: no deeper state of its electron was found, and a hydrogen-like model with a calculated band mass of 0.062 free-electron masses binds it by roughly 0.086 eV. (+3/+2) is shallow: no deeper state of its electron was found, and a hydrogen-like model with a calculated band mass of 0.062 free-electron masses binds it by roughly 0.048 eV. (+2/+1) is shallow: no deeper state of its electron was found, and a hydrogen-like model with a calculated band mass of 0.062 free-electron masses binds it by roughly 0.021 eV. (+1/0) is shallow: no deeper state of its electron was found, and a hydrogen-like model with a calculated band mass of 0.062 free-electron masses binds it by under 0.01 eV. No negative state was found to be stable in the gap.", "Counting from the valence-band top, the study from r²SCAN's energies, in HSE06's gap of 0.7 eV, has (+4/+3) shallow, about 0.086 eV from the conduction-band bottom by a hydrogen-like model; (+3/+2) shallow, about 0.048 eV from the conduction-band bottom by a hydrogen-like model; (+2/+1) shallow, about 0.021 eV from the conduction-band bottom by a hydrogen-like model; (+1/0) shallow, under 0.01 eV from the conduction-band bottom by a hydrogen-like model.", "At a charge of +4, it has 4 N at 1.76 to 1.81 Å, and one In atom has moved 1.8 Å away from it.", "In DD-RSH-CAM some of the charge is in a band at a charge of +3, so that state is left out.", "The defect's own relaxation in DD-RSH-CAM gained 0.06 eV at +4, 0.07 eV at +2 and 0.04 eV at 0.", "These further numbers aren't settled. A state at a charge of +3 isn't counted, since some of the charge is in a band. If it is counted, then by DD-RSH-CAM's own states, at +4, +3, +2 and 0, (+4/+3) lies 0.31 eV inside the conduction band. The energy of so spread an electron depends on the cell. At its one k-point, the perfect crystal's lowest empty level lies 1.47 eV above the conduction-band bottom, and the electron gains up to 0.24 eV by exchange with itself.", "A shallow level's depth isn't the hybrid's own, since the model takes the mass and permittivity that the study in r²SCAN used."]}, "run_times": ["HSE06 single point, with a search for lower states, in our DFT code (72 atoms): 283 s on 8 vCPUs (AMD EPYC).", "HSE06 relaxation, with a search for lower states, in our DFT code, 6 runs (72 to 73 atoms): 118 to 1,510 s each on 8 vCPUs (AMD EPYC, Intel Xeon).", "HSE06 band edges of the host in our DFT code (4 atoms): 7 s on 16 vCPUs (AMD EPYC).", "HSE06 relaxation of the host's own cell in our DFT code (4 atoms): 11 s on 8 vCPUs (AMD EPYC).", "DD-RSH-CAM single point, with a search for lower states, in our DFT code (72 atoms): 389 s on 8 vCPUs (AMD EPYC).", "DD-RSH-CAM relaxation, with a search for lower states, in our DFT code, 6 runs (72 to 73 atoms): 257 to 1,140 s each on 8 vCPUs (AMD EPYC, Intel Xeon).", "DD-RSH-CAM band edges of the host in our DFT code, 2 runs (4 atoms): 10 to 19 s each on 16 vCPUs (AMD EPYC, Intel Xeon).", "DD-RSH-CAM relaxation of the host's own cell in our DFT code (4 atoms): 12 s on 8 vCPUs (AMD EPYC).", "HSE06 single point of a reference in our DFT code (2 atoms): 13 s on 8 vCPUs (AMD EPYC).", "r²SCAN single point, with a search for lower states, in our DFT code, 2 runs (72 to 73 atoms): 39 to 47 s each on 8 vCPUs (AMD EPYC).", "r²SCAN single point of a reference in our DFT code (2 atoms): 3 s on 8 vCPUs (AMD EPYC)."]}